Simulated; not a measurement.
{"title": "the first reaction of F₂ near the Si–Ge back bond of (*Ge)₂SiF₂, on Si(100)-(2×1), with one F on each dimer atom (after 1 F₂)", "sort": "an etchant's first reaction at a bond", "process": "chemical etching, by neutral molecules or atoms in a vacuum, with no ions, light or solvent", "equation": "the surface + F₂(g) → F (on a further Si46) + F (on its neighbour Ge41 and a further Si50), with the surface's Ge41–Si50 parted", "notation": "A star marks an atom that is bound to the rest of the solid, a dot a dangling bond, and (g) one molecule or atom in the gas.", "surface": "Si(100)-(2×1), with one F on each dimer atom. Ge took the place of two of the Si atoms that bind the reacting atom to the solid. The surface had already been through (*Ge)₂(*SiF)SiF + F₂(g) → (*Ge)₂SiF₂ + *SiF₂. Each earlier step gave the lowest such product that a search found, whatever its barrier.", "molecules": ["F₂, fluorine"], "method": {"slab": "The slab was cut from the bulk crystal, with 7 atomic layers and an H-capped back. The lowest 2 layers and their H are held. For this record DFT relaxed all but the 32 held atoms of the slab's 82 (Ge₂Si₅₄H₁₆F₁₀), in a periodic cell of 10.87 by 10.87 Å at 90° (1.18 nm²) that is 27.5 Å high.", "dft": "Plane-wave PAW DFT, with a cutoff of 570 eV (around which the plane waves fade out), a 2×2 mesh of k-points shifted from Γ by 0.5 and 0.5 of a step, Gaussian smearing of 0.01 eV and a dipole correction. Each gas is one molecule in a box, at the same cutoff. Structures were converged on r²SCAN+rVV10's own forces, to 0.03 eV/Å unless a doubt says otherwise, by our optimiser, in which a learned potential only chooses the next point. Each energy is then a single point with a search for lower electronic states, magnetic ones included. The values in HSE06-D3(BJ), rev-vdW-DF2 and RPBE are such single points on r²SCAN+rVV10's structures, and not those methods' own minima or saddles. RPBE has no dispersion term, so can put a state that dispersion binds, as it does a large adsorbed molecule, far too high.", "search": "Paths were searched with the potential PET-MAD (PET-MAD-S 1.6, learned from r²SCAN without spin), with D3(BJ) added. From 5 choices of reacting atoms it relaxed 80 poses with the bonds half made, tried to climb from 16 of them to saddles, and drove the bonds from 10 other starts, and found 10 paths, repeats included. The choices were of these sorts: end on; side on. 2 of the lowest paths were then tried in DFT. The record gives one that runs downhill from the gas if there is one, and otherwise the lowest, preferring those without side reactions. Each saddle has a negative curvature in DFT, and was followed down on both sides. A lower path, or another reaction altogether, may exist. Any barrier between the gas and the path's start wasn't searched for in DFT. Beside those counts, a second search from 40 new starts, with another learned potential, offered DFT no further path. Paths that begin after some other reaction were refused.", "zero_point_terms": "They are harmonic, from the vibrations of 9 atoms at and around the reacting bonds, with all the others held.", "warnings": "The optimiser's points go through the program's interface for dynamics, which can warn of a trajectory's energy whenever the search jumps to an unrelated structure. A real change of electronic state at a given structure shows against its single point, and is then listed as a doubt."}, "known_errors": ["Where 17 saddles from the same search were set against experiments, mostly for small molecules on silicon and metals, r²SCAN+rVV10's energy from the gas was off by 0.38 eV on average (70% of their mean size), and too low in 16. Against seven measured activation energies of eliminations from silanes, halodisilanes and germanes in the gas, r²SCAN+rVV10 with zero-point terms was off by 0.18 eV on average (8%), and missed our mark on the changes between like reactions (0.28 eV off, or about 100% of their mean size). On those molecules ωB97M-V (7%) and CCSD(T) (5%) met our marks. The highest step of one atom's removal didn't predict the measured activation energies of eight whole etches of Si and SiO₂, and missed our mark. Three of those, all by halogens or their atoms, had a stage for which no path to a stable product was found, and the other five were off by 0.8 eV on average (about 80%).", "In a random 44 steps with a whole barrier, a harder search from another seed moved that by a mean 0.04 eV (3%), and lowered no highest saddle by over 0.05 eV, but in two it found only a barrier 0.3 or 0.5 eV (5 or 48%) higher. Of eight with a partial or stray path, it lowered one by 1.05 eV (75% of those barriers' mean). Of 11 with no barrier, it gave a saddle in one. ", "Energies are electronic ones, extrapolated to no smearing, with no zero-point, thermal or entropy terms and no spin–orbit coupling. They hold for this slab and coverage, and the slab's size wasn't varied for this case.", "A surface that earlier steps prepared may not be in its lowest form. ", "Only this bond was searched, so the etchant may react more easily at another. "], "doubts": ["Some of these results are doubtful; see the notes after them."], "reacting_bonds": {"mechanism_searched": "A search for the cleavage of just this bond found no path from the whole etchant and surface. So this one asked only for one F–F bond's parting beside it, and the equation tells what followed.", "how_the_search_began": "end on", "bonds_to_break": ["F83–F84"], "pairs_that_the_search_drew_together": ["Si49–F83"]}, "outcome": "One saddle was found on the path.", "values": [{"quantity": "barrier", "definition": "The energy of the saddle less that of the path's start.", "eV": {"r²SCAN+rVV10": 0.03, "HSE06-D3(BJ)": 0.06, "rev-vdW-DF2": 0.03, "RPBE": 0.1}, "agreement": "The slab's 3 methods with dispersion span 0.03 eV.", "zero_point_term_to_add_eV": {"r²SCAN+rVV10": -0.01}}, {"quantity": "saddle's energy from the gas", "definition": "The energy of the saddle less that of the reactants apart. It's negative where the saddle lies below the gas's level.", "eV": {"r²SCAN+rVV10": -0.15, "HSE06-D3(BJ)": 0.02, "rev-vdW-DF2": -0.07, "RPBE": 0.26}, "agreement": "The slab's 3 methods with dispersion lie on both sides of zero, and span 0.17 eV, or 113% of r²SCAN+rVV10's value. RPBE, without dispersion, has the opposite sign to r²SCAN+rVV10.", "zero_point_term_to_add_eV": {"r²SCAN+rVV10": 0.01}}, {"quantity": "reverse barrier", "definition": "The energy of the saddle less that of the path's end.", "eV": {"r²SCAN+rVV10": 5.58, "HSE06-D3(BJ)": 5.39, "rev-vdW-DF2": 5.4, "RPBE": 4.99}, "agreement": "The slab's 3 methods with dispersion span 0.19 eV, or 3% of r²SCAN+rVV10's value.", "zero_point_term_to_add_eV": {"r²SCAN+rVV10": -0.04}}, {"quantity": "largest rise", "definition": "Each method's own largest rise from one state to a later one, between the reactants and the products, among the states that it calculated. In r²SCAN+rVV10 it's from the path's start to the saddle.", "eV": {"r²SCAN+rVV10": 0.03, "HSE06-D3(BJ)": 0.06, "rev-vdW-DF2": 0.03, "RPBE": 0.26}, "agreement": "The slab's 3 methods with dispersion span 0.03 eV.", "zero_point_term_to_add_eV": {"r²SCAN+rVV10": -0.01}}, {"quantity": "adsorption energy", "definition": "The energy of the path's start less that of the reactants apart. It's negative where the gas binds, before it reacts. Only places near the reacting sites were searched.", "eV": {"r²SCAN+rVV10": -0.18, "HSE06-D3(BJ)": -0.04, "rev-vdW-DF2": -0.1, "RPBE": 0.16}, "agreement": "The slab's 3 methods with dispersion agree on the sign, and span 0.14 eV, or 78% of r²SCAN+rVV10's value. RPBE, without dispersion, has the opposite sign to r²SCAN+rVV10.", "zero_point_term_to_add_eV": {"r²SCAN+rVV10": 0.02}}, {"quantity": "reaction energy", "definition": "The energy of the path's end less that of the reactants apart. It's negative where the step releases energy. The product is the minimum in which this path ends, and may not be the lowest.", "eV": {"r²SCAN+rVV10": -5.73, "HSE06-D3(BJ)": -5.37, "rev-vdW-DF2": -5.47, "RPBE": -4.72}, "agreement": "The slab's 3 methods with dispersion agree on the sign, and span 0.36 eV, or 6% of r²SCAN+rVV10's value. RPBE, without dispersion, has the same sign as r²SCAN+rVV10.", "zero_point_term_to_add_eV": {"r²SCAN+rVV10": 0.06}}], "rate_constants": {"about": "log₁₀ of rates in s⁻¹ over one saddle at one site, by harmonic transition-state theory. Each takes its method's energies, and r²SCAN+rVV10's quantum vibrations of the atoms that the zero-point terms cover, with those under 50 cm⁻¹ raised to that. The spread is that of the methods with dispersion. It isn't the whole error, since tunnelling, other paths, anharmonic motion and the other atoms' entropy are left out. None is given where a barrier is too low for the theory, or from a molecule that the method binds by under 3kT. They haven't been checked against measurements, and aren't rates of growth or etching.", "tables": [{"of": "From the gas over the saddle. It's for a free site and an ideal gas at 1 Torr, and holds while adsorbed molecules mostly desorb again. None is given where they would mostly fill the site.", "rates": [{"celsius": 25, "log10_per_second": {"r²SCAN+rVV10": null, "HSE06-D3(BJ)": 2.3, "rev-vdW-DF2": 3.8, "RPBE": -1.8}}, {"celsius": 250, "log10_per_second": {"r²SCAN+rVV10": 4.4, "HSE06-D3(BJ)": 2.8, "rev-vdW-DF2": 3.6, "RPBE": 0.4}, "spread_in_decades": 1.6}, {"celsius": 600, "log10_per_second": {"r²SCAN+rVV10": 4.2, "HSE06-D3(BJ)": 3.2, "rev-vdW-DF2": 3.7, "RPBE": 1.8}, "spread_in_decades": 1.0}]}, {"of": "Backwards from the path's end over the saddle.", "rates": [{"celsius": 25, "log10_per_second": {"r²SCAN+rVV10": -80.1, "HSE06-D3(BJ)": -76.9, "rev-vdW-DF2": -77.1, "RPBE": -70.1}, "spread_in_decades": 3.2}, {"celsius": 250, "log10_per_second": {"r²SCAN+rVV10": -39.6, "HSE06-D3(BJ)": -37.8, "rev-vdW-DF2": -37.9, "RPBE": -33.9}, "spread_in_decades": 1.8}, {"celsius": 600, "log10_per_second": {"r²SCAN+rVV10": -18.1, "HSE06-D3(BJ)": -17.0, "rev-vdW-DF2": -17.1, "RPBE": -14.7}, "spread_in_decades": 1.1}]}]}, "notes": ["In the potential, 10 of the 10 paths that were found reached the product with no saddle."], "states": {"about": "All of these are r²SCAN+rVV10's, unless a key names another method. An atom's number is its place in the cell, and a bonded neighbour is any atom within about 1.3 times the sum of the covalent radii, which at a saddle can be a mere contact. Energies count from the surface before the step, with any arriving gas far away. An imaginary wavenumber is from DFT's curvature along a direction that the optimiser's model gave, so its size is a lower limit. Bader's charges are left out where their basins were doubtful, and on a slab with covalent bonds between like atoms, where their signs can mislead. Löwdin's are on another scale, and are too positive by the electrons that their orbitals miss, as their mean shows. A slab's gap and edges are those of the whole thin slab at its k-points, surface states and underside included, so they aren't the material's own. Those points omit Γ, so they can overstate even the slab's gap, and serve only to compare states. Where a molecule has no bound empty level, its LUMO is a state of its box. The dipole is the whole cell's, and is positive where its positive end is on top.", "in_order": [{"state": "the surface before the step", "is": "a minimum", "bonded_neighbours_Å": {"Si49": "F81 1.58, F73 1.60, Ge48 2.37, Ge41 2.37"}, "loewdin_charges_e": {"Si49": 1.3, "mean of all atoms": 0.04}, "gap_eV": {"r²SCAN+rVV10": 1.45, "HSE06-D3(BJ)": 1.9}, "band_edges_from_the_vacuum_eV": {"r²SCAN+rVV10": {"highest_filled": -6.67, "lowest_empty": -5.22}, "HSE06-D3(BJ)": {"highest_filled": -7.05, "lowest_empty": -5.15}}, "dipole_e_Å": -1.0}, {"state": "the arriving gas", "is": "a molecule of F₂", "lengths_Å": {"F83–F84": 1.4}, "bonded_neighbours_Å": {"F83": "F84 1.40", "F84": "F83 1.40"}, "loewdin_charges_e": {"F83": 0.02, "F84": 0.02, "mean of all atoms": 0.02}, "homo_lumo_gap_eV": {"r²SCAN+rVV10": 4.73, "HSE06-D3(BJ)": 7.19}}, {"state": "the path's start", "is": "a minimum", "energy_eV": -0.18, "lengths_Å": {"F83–F84": 1.4, "Si49–F83": 3.47}, "bonded_neighbours_Å": {"Si49": "F81 1.58, F73 1.60, Ge48 2.37, Ge41 2.37", "F83": "F84 1.40", "F84": "F83 1.40"}, "loewdin_charges_e": {"Si49": 1.29, "F83": 0.01, "F84": 0.02, "mean of all atoms": 0.04}, "gap_eV": {"r²SCAN+rVV10": 1.16, "HSE06-D3(BJ)": 1.9}, "dipole_e_Å": -1.0}, {"state": "the saddle", "is": "a saddle", "energy_eV": -0.15, "lengths_Å": {"F83–F84": 1.41, "Si49–F83": 3.13}, "imaginary_wavenumber_per_cm": 62, "bonded_neighbours_Å": {"Si49": "F81 1.58, F73 1.60, Ge48 2.37, Ge41 2.38", "F83": "F84 1.41", "F84": "F83 1.41"}, "loewdin_charges_e": {"Si49": 1.29, "F83": 0.0, "F84": 0.03, "mean of all atoms": 0.04}, "gap_eV": {"r²SCAN+rVV10": 0.76, "HSE06-D3(BJ)": 1.88}, "dipole_e_Å": -0.98}, {"state": "the path's end", "is": "a minimum", "energy_eV": -5.73, "lengths_Å": {"F83–F84": 2.66, "Si49–F83": 3.12}, "bonded_neighbours_Å": {"Si49": "F81 1.57, F73 1.59, Ge48 2.33, Ge41 2.38", "F83": "Si50 1.65, Ge41 2.18", "F84": "Si46 1.69"}, "loewdin_charges_e": {"Si49": 1.32, "F83": -0.41, "F84": -0.52, "mean of all atoms": 0.05}, "gap_eV": {"r²SCAN+rVV10": 1.11, "HSE06-D3(BJ)": 1.54}, "dipole_e_Å": -1.05, "other_bonds_since_the_reactants": "Ge41–F83, Si46–F84 and Si50–F83 formed, and Ge41–Si50 parted"}]}, "structures": {"about": "Positions in Å of the reacting groups and the atoms that hold them, with the vacuum along +z. The minima and saddles are r²SCAN+rVV10's. The slab is periodic in its plane, so two bonded atoms may be printed a cell apart.", "the path's start": "Ge41 4.15 6.79 13.80; Si46 1.29 9.56 13.75; Ge48 1.37 4.01 13.77; Si49 2.54 5.60 15.08; Si50 6.02 7.67 14.98; F73 1.41 6.69 15.40; F81 3.02 5.11 16.50; F83 3.38 8.23 17.18; F84 2.04 8.38 17.57", "the saddle": "Ge41 4.14 6.79 13.82; Si46 1.29 9.56 13.75; Ge48 1.37 4.00 13.75; Si49 2.52 5.59 15.08; Si50 6.05 7.67 14.98; F73 1.35 6.64 15.38; F81 2.98 5.11 16.51; F83 3.22 8.23 16.60; F84 2.21 8.35 17.57", "the path's end": "Ge41 3.80 6.57 13.52; Si46 1.58 9.39 14.20; Ge48 1.28 3.92 13.66; Si49 2.37 5.44 15.05; Si50 6.47 7.75 15.31; F73 1.21 6.35 15.63; F81 3.18 4.94 16.31; F83 4.89 7.28 15.27; F84 2.59 8.62 15.31"}, "notes_on_the_results": {"doubts": ["By the path's end, Ge41–Si50 parted too. The search didn't ask for that, and the energies include it.", "At the saddle none of the step's own bonds is clearly forming or breaking: each is either well beyond a bond's length or little changed by the unstable mode, in which F83 moves most. So it's either a very loose saddle or that of another motion on the way, such as a group's turning. Values that rest on it are this path's, and a better path may lie lower."]}, "run_times": ["r²SCAN+rVV10 relaxation, with the learned potential PET-MAD choosing the steps, 11 runs (80 to 84 atoms): 37 to 173 s each on 16 vCPUs (AMD EPYC, Intel Xeon).", "r²SCAN+rVV10 single point, with a search for lower electronic states, 14 runs (80 to 84 atoms): 60 to 267 s each on 16 vCPUs (AMD EPYC, Intel Xeon).", "search for the lowest product with the learned potential PET-MAD and D3(BJ), 2 runs (82 to 84 atoms): 208 to 226 s each on 16 vCPUs (AMD EPYC).", "r²SCAN+rVV10 relaxation of a molecule in the DFT code, with the learned potential PET-MAD choosing the steps (2 atoms): 16 s on 8 vCPUs (AMD EPYC).", "r²SCAN+rVV10 single point of a molecule in the DFT code, with a search for lower electronic states (2 atoms): 18 s on 8 vCPUs (AMD EPYC).", "relaxations with the learned potential PET-MAD and D3(BJ) (82 atoms): 181 s on 8 vCPUs (AMD EPYC).", "search for the step's paths with the learned potential PET-MAD and D3(BJ), 2 runs (84 atoms): 498 to 3,117 s each on 16 vCPUs (Intel Xeon).", "starts for a second search with the learned potential PET-MAD and D3(BJ), 2 runs (84 atoms): 192 to 337 s each on 8 vCPUs (AMD EPYC, Intel Xeon).", "searches for saddles and their ends with a learned potential, and not DFT, 2 runs (84 atoms): 165 to 186 s each on one shared H100.", "r²SCAN+rVV10 search for saddles and their ends in the DFT code, with the learned potential PET-MAD choosing the steps, 2 runs (84 atoms): 1,989 to 6,425 s each on 16 vCPUs (Intel Xeon).", "rev-vdW-DF2 single point of a molecule in the DFT code, with a search for lower electronic states (2 atoms): 8 s on 8 vCPUs (AMD EPYC).", "RPBE single point of a molecule in the DFT code, with a search for lower electronic states (2 atoms): 5 s on 8 vCPUs (AMD EPYC).", "HSE06-D3(BJ) single point of a molecule in the DFT code, with a search for lower electronic states (2 atoms): 14 s on 8 vCPUs (AMD EPYC).", "ωB97M-V single point of a molecule in the DFT code, with a search for lower electronic states (2 atoms): 33 s on 8 vCPUs (AMD EPYC).", "rev-vdW-DF2 single point, with a search for lower electronic states, 3 runs (82 to 84 atoms): 71 to 109 s each on 16 vCPUs (AMD EPYC, Intel Xeon).", "RPBE single point, with a search for lower electronic states, 3 runs (82 to 84 atoms): 49 to 118 s each on 16 vCPUs (AMD EPYC, Intel Xeon).", "HSE06-D3(BJ) single point, with a search for lower electronic states, 3 runs (82 to 84 atoms): 14 to 15 s each on one H200.", "ωB97M-V single point, with a search for lower electronic states, 2 runs (82 to 84 atoms): 38 to 46 s each on one H200.", "r²SCAN+rVV10 force constants by finite differences in the DFT code, 7 runs (82 to 84 atoms): 740 to 1,266 s each on 16 vCPUs (AMD EPYC 9755, Intel Xeon 6975P-C).", "r²SCAN+rVV10 force constants by finite differences in the DFT code (2 atoms): 20 s on 8 vCPUs (AMD EPYC).", "rev-vdW-DF2 single points on 3 structures in the DFT code, with a search for lower electronic states (84 atoms): 339 s on 16 vCPUs (Intel Xeon).", "RPBE single points on 3 structures in the DFT code, with a search for lower electronic states (84 atoms): 179 s on 16 vCPUs (AMD EPYC).", "HSE06-D3(BJ) single points on 3 structures in the DFT code, with a search for lower electronic states (84 atoms): 41 s on one H200.", "search for open lines to the bond with the learned potential PET-MAD and D3(BJ) (84 atoms): 373 s on 16 vCPUs (Intel Xeon).", "search for an intact product with the learned potential PET-MAD and D3(BJ) (84 atoms): 420 s on 16 vCPUs (AMD EPYC)."]}